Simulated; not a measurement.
{"formula": "Cs6RaI8", "space_group": "R-3", "property": "electric field gradients and quadrupole couplings", "method": {"name": "r²SCAN+rVV10", "program": "dft", "known_error": "In our tests on 74 crystals, 83 quadrupole couplings of various elements lay typically 10% from the measured ones, and within 25% four times in five, though small ones can be far off."}, "notes": ["The gradients are for atoms at rest. Vzz is the tensor's principal value of largest size. A coupling is the size of eQVzz/h, for the isotope's tabulated quadrupole moment Q (Stone, IAEA, INDC(NDS)-0833, 2021). A site's number counts its element's sites in the structure's order.", "Spin–orbit coupling is left out, which can move the gradients at and beside I. In our tests it moved some heavy elements' by next to nothing, and Bi's in Bi₂Se₃ by over half.", "We haven't compared a gradient at Ra with measurement, so the known error doesn't cover it.", "The remaining notes are on the crystal's structure and ground state.", "Nearly all the compounds of Ra from which the hull is built are copies of like elements' compounds, so a missing competing phase is likelier than usual.", "The gap of a halide in r²SCAN+rVV10 is typically 25 to 35% too narrow, by our tests.", "With spin–orbit coupling a gap in r²SCAN+rVV10 is usually too narrow, so it needn't be nearer the real one than the gap without."], "caution": "Some of these results are doubtful; see the notes after them.", "structure": {"cell": {"a": 11.221, "c": 22.446}, "sites": [["Cs", "18f", 0.0127, 0.4024, 0.9215], ["Ra", "3a", 0, 0, 0], ["I", "6c", 0, 0, 0.3404], ["I", "18f", 0.0068, 0.262, 0.0869]], "relaxed_in": "r²SCAN+rVV10", "starting_structure": "a guess, made by putting other elements into another crystal's structure, with its cell estimated from like compounds, by learned potentials and a fit to DFT's volumes"}, "values": {"sites": {"Cs": {"Vzz_1e21_V_per_m2": -2.21, "asymmetry": 0.83, "isotope": "133Cs", "quadrupole_coupling_size_MHz": 0.183, "highest_NQR_line_MHz": 0.036}, "Ra": {"Vzz_1e21_V_per_m2": 1.02, "asymmetry": 0.0}, "I1": {"Vzz_1e21_V_per_m2": 0.59, "asymmetry": 0.0, "Vzz_axis": "along c", "isotope": "127I", "quadrupole_coupling_size_MHz": 9.79, "highest_NQR_line_MHz": 2.94}, "I2": {"Vzz_1e21_V_per_m2": 5.08, "asymmetry": 0.56, "Vzz_axis": "towards a neighbouring Ra", "isotope": "127I", "quadrupole_coupling_size_MHz": 84.4, "highest_NQR_line_MHz": 24.0}}}, "ground_state": {"method": "r²SCAN+rVV10", "program": "dft", "energy_above_hull_meV_per_atom": 52, "magnetic_order": "none"}, "notes_on_the_results": {"notes": ["By Löwdin's projections, I1's p orbital along the axis of Vzz holds 1.83 electrons, and the two across it 1.79 each on average; I2's p orbital along the axis of Vzz holds 1.77 electrons, and the two across it 1.80 each on average. These counts move charge from anions to cations, so they compare only between sites with like neighbours, and to about 0.03 electron. In our tests an imbalance of under 0.2 electron followed the gradient poorly.", "Where the asymmetry is near 1, Vzz's sign and axis say little."]}, "run_times": {"this_property": ["r²SCAN+rVV10 single point with electric field gradients (15 atoms, 4×4×4 k-mesh): 24 s on 16 vCPUs (Intel Xeon).", "r²SCAN+rVV10 single point (15 atoms, 4×4×4 k-mesh): 41 s on 16 vCPUs (Intel Xeon).", "Together these used 17 vCPU-minutes."]}}